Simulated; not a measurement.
{"formula": "C12H24Cl2N4NiO18Sr2", "space_group": "P-1", "property": "orbital make-up of the electronic states", "method": {"name": "r²SCAN+U+rVV10 (U = 2.4 eV on Ni), with Löwdin's projections of the states", "program": "our DFT code", "known_error": "In our tests on eleven compounds of Cr to Ni, VASP's U, which acts on other orbitals than our DFT code's, gave the d states 1 to 9 points more of the valence edge, in one made the lowest empty state another band's, and moved the d states' centre up by up to 0.4 eV and the anion's p down by up to 0.6 in the five where those were compared, while another choice of orbitals often changes a share by 10 to 60% of itself."}, "notes": ["Our DFT code projects the states on free atoms' orbitals, made orthogonal by Löwdin's method, and our own script averages over energy, so counts and shares are approximate.", "A shell's centre is the mean energy of the middle 80% of its filled states, over all its element's atoms, and its marks are the means around their 10% and 90% points. Its count includes its share of the bonds, so a formally empty shell has one too.", "What a shell has below the lowest energy that is counted, as in the 2s bands of N, O and F, is left out, so its count can be short.", "Energies are from the valence-band top, and states are counted down to −12 eV. A shell may have gaps between its marks, so its centre is a mean and needn't be a level. Weight in a distant band can pull a mark far out, and the centre too.", "The U lowers the filled states of the shell that it acts on and raises the empty ones, so these figures depend on its size.", "The shares of the highest filled and the lowest empty state are means over any states that are degenerate with them. Those within 0.3 eV can differ, since a flatter band nearby can outweigh that state.", "The rest of the states lies in shells that aren't named, such as most elements' outer s, or in no orbital, as between the atoms. Most metals' empty p shells aren't projected on, so their neighbours' counts and shares take in part of that weight.", "The empty d shell of Sr is projected on for the shares, and not for the counts.", "The d shell of Sr is wide enough to take in part of the neighbours' states, so its weight in the filled states can be too high.", "The remaining notes are on the crystal's structure and ground state.", "In our tests on oxides of divalent Mn or Ni, the gap in r²SCAN with a U was mostly too narrow, by up to 1.8 eV.", "r²SCAN+U+rVV10 can choose the wrong magnetic order, or give one to a crystal that really has none."], "caution": "The crystal's structure or ground state is in some doubt; see the notes after the results.", "structure": {"cell": {"a": 6.395, "b": 7.337, "c": 13.79, "alpha": 96.85, "beta": 95.94, "gamma": 94.73}, "sites": [["Sr", "2i", 0.2699, 0.1514, 0.5903], ["Ni", "1a", 0, 0, 0], ["C", "2i", 0.0044, 0.0102, 0.2071], ["C", "2i", 0.2161, 0.1014, 0.1917], ["C", "2i", 0.344, 0.1746, 0.3756], ["C", "2i", 0.3641, 0.1858, 0.2686], ["C", "2i", 0.4315, 0.1979, 0.0804], ["C", "2i", 0.4282, 0.7101, 0.8423], ["O", "2i", 0.0325, 0.0036, 0.7075], ["O", "2i", 0.1048, 0.7384, 0.9939], ["O", "2i", 0.11, 0.82, 0.5105], ["O", "2i", 0.1223, 0.0421, 0.8709], ["O", "2i", 0.1488, 0.4867, 0.6305], ["O", "2i", 0.2776, 0.3084, 0.4252], ["O", "2i", 0.3689, 0.6482, 0.3931], ["O", "2i", 0.4063, 0.0359, 0.4093], ["O", "2i", 0.4247, 0.2229, 0.775], ["N", "2i", 0.2538, 0.1073, 0.0985], ["N", "2i", 0.4613, 0.7176, 0.7493], ["H", "2i", 0.0243, 0.649, 0.9421], ["H", "2i", 0.0683, 0.7239, 0.5495], ["H", "2i", 0.0947, 0.6852, 0.0557], ["H", "2i", 0.0476, 0.4838, 0.6784], ["H", "2i", 0.2094, 0.7648, 0.468], ["H", "2i", 0.2683, 0.5703, 0.6664], ["H", "2i", 0.3012, 0.6518, 0.327], ["H", "2i", 0.2877, 0.6278, 0.8551], ["H", "2i", 0.338, 0.518, 0.4045], ["H", "2i", 0.3353, 0.1739, 0.8209], ["H", "2i", 0.4599, 0.1991, 0.0044], ["H", "2i", 0.4512, 0.7059, 0.189], ["Cl", "2i", 0.1141, 0.5505, 0.179]], "relaxed_in": "r²SCAN+U+rVV10 (U = 2.4 eV on Ni)", "starting_structure": "a measured one from the Crystallography Open Database"}, "values": {"filled_shells": {"Ni 3d": {"electrons_per_atom": 8.2, "centre_eV": -2.46, "lower_mark_eV": -5.2, "upper_mark_eV": -0.9}, "C 2p": {"electrons_per_atom": 2.1, "centre_eV": -5.47, "lower_mark_eV": -9.0, "upper_mark_eV": -1.4}, "O 2p": {"electrons_per_atom": 4.9, "centre_eV": -3.6, "lower_mark_eV": -7.5, "upper_mark_eV": -1.0}, "N 2p": {"electrons_per_atom": 3.3, "centre_eV": -4.42, "lower_mark_eV": -8.5, "upper_mark_eV": -1.3}, "H 1s": {"electrons_per_atom": 0.4, "centre_eV": -6.74, "lower_mark_eV": -8.2, "upper_mark_eV": -3.7}, "Cl 3p": {"electrons_per_atom": 5.7, "centre_eV": -1.25, "lower_mark_eV": -2.2, "upper_mark_eV": -0.9}}, "shares_within_0.3_eV_of_the_valence_band_top_percent": {"O 2p": 38, "N 2p": 22, "Ni 3d": 19, "C 2p": 9, "H 1s": 2, "Cl 3p": 1, "the rest": 9}, "shares_within_0.3_eV_of_the_conduction_band_bottom_percent": {"N 2p": 46, "C 2p": 42, "O 2p": 8, "Ni 3d": 1, "the rest": 3}, "shares_of_the_highest_filled_state_percent": {"O 2p": 38, "N 2p": 23, "Ni 3d": 18, "C 2p": 11, "H 1s": 2, "the rest": 9}, "shares_of_the_lowest_empty_state_percent": {"N 2p": 45, "C 2p": 43, "O 2p": 8, "the rest": 3}, "other_spins_edge_below_the_valence_band_top_eV": 0.43, "other_spins_edge_above_the_conduction_band_bottom_eV": 0.02, "top_and_bottom_have_opposite_spins": false}, "ground_state": {"method": "r²SCAN+U+rVV10", "program": "our DFT code", "energy_above_hull_meV_per_atom": 127, "magnetic_order": "ferromagnetic", "kind_of_order_is_decided_in_this_method": false}, "notes_on_the_results": {"notes": ["The remaining notes are on the crystal's structure and ground state.", "Its volume ends 7% smaller than in the measured structure from which it began. The calculation leaves out thermal and zero-point expansion.", "The magnetic order is undecided, since the lowest states are too close to rank with confidence."]}, "run_times": {"this_property": ["Our DFT code, r²SCAN+U+rVV10 single point with density of states, 2 runs (63 atoms, 48 k-points, 288-point k-mesh for the density of states, spin-polarised): 4.8 to 9.3 min each on 16 vCPUs.", "Of these, the runs added for the analysis of the shells (methods run: r²SCAN+U+rVV10) used 77 vCPU-minutes.", "Of these, the runs added for the analysis of the band edges (methods run: r²SCAN+U+rVV10) used 2.5 vCPU-hours.", "A calculation may also rest on runs that weren't added for it."]}}